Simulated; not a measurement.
{"series": "Hf(CH3NCH2)(N(CH3)2)3* → Hf(N(CH3)2)3* + CH3NCH2*, on the clean faces of conductors", "what_changes": "the face", "about": "These values are gathered from the members' own records, and the series may have further members that aren't given here. A pair of members is compared in the methods that have both. The methods disagree on it if two put it in opposite orders, each by more than any stated margin, and it's otherwise too close to tell if one is within that margin. Signs are counted likewise. A percentage is null where the mean size is within the margin. Agreement between methods doesn't show that they're right.", "quantities": [{"quantity": "the reaction's energy, in eV", "methods_and_checks": ["Plane-wave PAW DFT. rev-vdW-DF2 made the structures and vibrations, from starts that learned potentials proposed, and r²SCAN+rVV10, optB88-vdW and RPBE are single points on those structures. optB88-vdW is close kin to rev-vdW-DF2, so their agreement shows little, and RPBE has no dispersion, so it binds large fragments too weakly. A star marks what is adsorbed. Each fragment is alone in its cell on a clean face, where a film that grows is crowded and rough. Energies are electronic, with no zero-point energy unless they say so. Against 9 binding energies of H, O and small molecules on Ru, Rh and Ir, derived from measurements, the mean absolute error was 0.33 eV (29% of the mean size) in rev-vdW-DF2, 0.49 (43%) in r²SCAN+rVV10, 0.33 (29%) in optB88-vdW and 0.29 (25%) in RPBE. In rev-vdW-DF2, all of them were too strong. RPBE's error is mostly that of NH₃ and two alkanes, which it binds too weakly or not at all. In rev-vdW-DF2, 7 differences between them of over 0.2 eV (0.61 on average) were 25% off, and 100% had the right sign. So rev-vdW-DF2 missed our pass mark (0.2 eV and 25%, with differences under 50% off and 85% right in sign). Trends between faces are barely tested. No measured case had a halogen, a precursor or a large ligand, or was on Mo or a compound. In all 26 whole reactions that were checked against tabulated enthalpies (of metal halides, carbonyls and RuO₄), all four methods put the way from the gaseous precursor to the film too far uphill, by a mean 1.6 to 1.9 eV a molecule (47% to 57% of the mean size). Their spread doesn't show this error, and how it's shared among the steps is unknown."], "members": [{"member": "HfN(100)", "rev-vdW-DF2": 0.69, "r²SCAN+rVV10": 0.59, "optB88-vdW": 0.59, "RPBE": 0.11}, {"member": "HfSi(210)", "rev-vdW-DF2": -0.08, "r²SCAN+rVV10": -0.04, "optB88-vdW": 0.0, "RPBE": -0.34}], "agreement": {"margin": 0.05, "all methods but RPBE": {"on_each_member's_sign": {"agree": 1, "disagree": 0, "too_close_to_tell": 1}, "on_each_pair's_order": {"agree": 1, "disagree": 0}}, "all methods": {"on_each_member's_sign": {"agree": 1, "disagree": 0, "too_close_to_tell": 1}, "on_each_pair's_order": {"agree": 1, "disagree": 0}}, "r²SCAN+rVV10 against rev-vdW-DF2": {"on_each_member's_sign": {"agree": 1, "disagree": 0, "too_close_to_tell": 1}, "on_each_pair's_order": {"agree": 1, "disagree": 0}, "mean_difference": -0.03, "mean_absolute_difference_as_percent_of_the_mean_size": 18.2, "mean_absolute_difference_in_changes_between_members_as_percent_of_their_mean_size": 18.2}, "optB88-vdW against rev-vdW-DF2": {"on_each_member's_sign": {"agree": 1, "disagree": 0, "too_close_to_tell": 1}, "on_each_pair's_order": {"agree": 1, "disagree": 0}, "mean_difference": -0.01, "mean_absolute_difference_as_percent_of_the_mean_size": 23.4, "mean_absolute_difference_in_changes_between_members_as_percent_of_their_mean_size": 23.4}, "RPBE against rev-vdW-DF2": {"on_each_member's_sign": {"agree": 2, "disagree": 0}, "on_each_pair's_order": {"agree": 1, "disagree": 0}, "mean_difference": -0.42, "mean_absolute_difference_as_percent_of_the_mean_size": 109.1, "mean_absolute_difference_in_changes_between_members_as_percent_of_their_mean_size": 41.6}}}, {"quantity": "the barrier, as the rise from the reactants to the highest of them, the top and the products, in eV", "methods_and_checks": ["Plane-wave PAW DFT. rev-vdW-DF2 made the structures and vibrations, from starts that learned potentials proposed, and r²SCAN+rVV10, optB88-vdW and RPBE are single points on those structures. optB88-vdW is close kin to rev-vdW-DF2, so their agreement shows little, and RPBE has no dispersion, so it binds large fragments too weakly. A star marks what is adsorbed. Each fragment is alone in its cell on a clean face, where a film that grows is crowded and rough. Energies are electronic, with no zero-point energy unless they say so. Against 15 barriers of small molecules on Ru, Rh, Ir and NiAl, derived from measurements (three are those of functionals that match molecular beams, one of them RPBE), the mean absolute error was 0.41 eV (46% of the mean size) in rev-vdW-DF2, 0.50 (55%) in r²SCAN+rVV10, 0.35 (39%) in optB88-vdW and 0.16 (18%) in RPBE. On average rev-vdW-DF2 put the 7 from the gas 0.56 eV (77%) too low, the 5 splittings on the surface 0.29 eV (31%) too low and the 3 recombinations 0.28 eV (22%) too high. In rev-vdW-DF2, 29 differences between them of over 0.2 eV (0.87 on average) were 58% off, and 86% had the right sign. So rev-vdW-DF2 missed our pass mark (0.2 eV and 25%, with differences under 50% off and 85% right in sign). RPBE met it. Trends between faces are barely tested. No measured case had a halogen, a precursor or a large ligand, or was on Mo or a silicide. In all 26 whole reactions that were checked against tabulated enthalpies (of metal halides, carbonyls and RuO₄), all four methods put the way from the gaseous precursor to the film too far uphill, by a mean 1.6 to 1.9 eV a molecule (47% to 57% of the mean size). Their spread doesn't show this error, and how it's shared among the steps is unknown."], "members": [{"member": "HfN(100)", "note": "On the lowest proposed path DFT found no saddle, and its start relaxed straight to the products. ", "rev-vdW-DF2": 1.29, "r²SCAN+rVV10": 1.31, "optB88-vdW": 1.24, "RPBE": 1.24}, {"member": "HfSi(210)", "rev-vdW-DF2": 0.77, "r²SCAN+rVV10": 0.84, "optB88-vdW": 0.76, "RPBE": 0.62}], "agreement": {"margin": 0.05, "all methods but RPBE": {"on_each_member's_sign": {"agree": 2, "disagree": 0}, "on_each_pair's_order": {"agree": 1, "disagree": 0}}, "all methods": {"on_each_member's_sign": {"agree": 2, "disagree": 0}, "on_each_pair's_order": {"agree": 1, "disagree": 0}}, "r²SCAN+rVV10 against rev-vdW-DF2": {"on_each_member's_sign": {"agree": 2, "disagree": 0}, "on_each_pair's_order": {"agree": 1, "disagree": 0}, "mean_difference": 0.045, "mean_absolute_difference_as_percent_of_the_mean_size": 4.4, "mean_absolute_difference_in_changes_between_members_as_percent_of_their_mean_size": 9.6}, "optB88-vdW against rev-vdW-DF2": {"on_each_member's_sign": {"agree": 2, "disagree": 0}, "on_each_pair's_order": {"agree": 1, "disagree": 0}, "mean_difference": -0.03, "mean_absolute_difference_as_percent_of_the_mean_size": 2.9, "mean_absolute_difference_in_changes_between_members_as_percent_of_their_mean_size": 7.7}, "RPBE against rev-vdW-DF2": {"on_each_member's_sign": {"agree": 2, "disagree": 0}, "on_each_pair's_order": {"agree": 1, "disagree": 0}, "mean_difference": -0.1, "mean_absolute_difference_as_percent_of_the_mean_size": 9.7, "mean_absolute_difference_in_changes_between_members_as_percent_of_their_mean_size": 19.2}}}]}